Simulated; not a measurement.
{"title": "C₂H₅* → H* + C₂H₄(g), at the two atoms of one dimer (As–C₂H₅ and bare As) on InAs(001)-β2(2×4)", "sort": "β-hydride elimination", "process": "epitaxy on InAs from the vapour, or its doping, pretreatment or contamination", "equation": "C₂H₅* → H* + C₂H₄(g)", "surface": "InAs(001)-β2(2×4): two As dimers on top and one in a trench. It is clean but for the reacting site. The site is the two atoms of one dimer (As and As), of which the first bears C₂H₅ and the second nothing. That dimer is a top one. In the equation, * marks a group on the surface.", "series": [{"series": "β-hydride elimination, as the crystal changes (reaction: C₂H₅* → H* + C₂H₄(g); face: (001)-β2(2×4); cover of the other sites: none; other atom's group: nothing; at the two atoms of one dimer (As–C₂H₅ and bare As))", "what_changes": "the crystal", "here": "InAs"}, {"series": "β-hydride elimination, as the face changes (reaction: C₂H₅* → H* + C₂H₄(g); crystal: InAs; cover of the other sites: none; other atom's group: nothing)", "what_changes": "the face", "here": "(001)-β2(2×4), at the two atoms of one dimer (As–C₂H₅ and bare As)"}, {"series": "β-hydride elimination, as the reaction changes (crystal: InAs; face: (001)-β2(2×4); cover of the other sites: none; site: the two atoms of one dimer; other atom's group: nothing)", "what_changes": "the reaction", "here": "C₂H₅* → H* + C₂H₄(g), at the two atoms of one dimer (As–C₂H₅ and bare As)"}, {"series": "β-hydride elimination, as the site changes (reaction: C₂H₅* → H* + C₂H₄(g); crystal: InAs; face: (001)-β2(2×4); cover of the other sites: none; other atom's group: nothing)", "what_changes": "the site", "here": "at the two atoms of one dimer (As–C₂H₅ and bare As)"}], "method": {"slab": "The slab has 7 atomic layers, and was built at the bulk's r²SCAN+rVV10 lattice constants. Its lowest two layers are held, as is the underside's ending of H on three dangling bonds in four. The top's reconstruction and cover were chosen, and weren't tested against others. For this record DFT relaxed all but the 56 held atoms of the slab's 131 (In₄₄As₅₆C₂H₂₉), in a periodic cell of 17.20 by 17.20 Å at 90° (2.96 nm²) that is 27.5 Å high.", "dft": "Plane-wave PAW DFT in our DFT code, with a cutoff of 510 eV (around which the plane waves fade out), the single k-point (0.25, 0.25), Gaussian smearing of 0.02 eV and a dipole correction. Each gas is one molecule in a box, at the same cutoff. Structures were converged on r²SCAN+rVV10's own forces, to 0.03 eV/Å unless a doubt says otherwise, by our optimiser, in which a learned potential only chooses the next point. Each energy is then a single point with a search for lower electronic states, magnetic ones included. The values in HSE06-D3(BJ), rev-vdW-DF2 and RPBE are such single points on r²SCAN+rVV10's structures, and not those methods' own minima or saddles. RPBE has no dispersion term, so can put a state that dispersion binds, as it does a large adsorbed molecule, far too high.", "search": "Paths were searched with the potential PET-MAD (PET-MAD-S 1.6, learned from r²SCAN without spin), with D3(BJ) added. From 4 choices of reacting atoms it relaxed 301 poses with the bonds half made, tried to climb from 21 of them to saddles, and drove the bonds from 30 other starts, and found 26 paths, repeats included. The choices were of these sorts: the group's β H atom goes to the As atom that bore the alkyl; the group's β H atom goes to a surface As atom that is bonded to its site; the group's β H atom goes to a surface In atom that is bonded to its site; the group's β H atom goes to a surface As atom that is two bonds from its site. 4 of the lowest paths were then tried in DFT. The record gives one that runs downhill from the gas if there is one, and otherwise the lowest, preferring those without side reactions. Each saddle has a negative curvature in DFT, and was followed down on both sides. A lower path, or another reaction altogether, may exist.", "zero_point_terms": "They are harmonic, from the vibrations of 13 atoms at and around the reacting bonds, with all the others held. Each is for r²SCAN+rVV10's own states, and needn't suit a method whose value is between others.", "warnings": "The optimiser's points go through the program's interface for dynamics, which can warn of a trajectory's energy whenever the search jumps to an unrelated structure. A real change of electronic state at a given structure shows against its single point, and is then listed as a doubt."}, "known_errors": ["Too few measurements were found to check this sort of step. Against 2 barriers to ethylene's leaving from ethyl groups on Si(001), with and without Ge, with zero-point terms added and the lowest of our mechanisms for each, r²SCAN+rVV10 was off by 0.06 eV on average (3% of their mean size), and too high in 1. On the same structures the error was 0.17 eV (9%) in HSE06-D3(BJ), 0.16 eV (8%) in rev-vdW-DF2, 0.59 eV (31%) in RPBE. Both references rest on desorption peaks with an assumed prefactor, and are uncertain by about 15%.", "In 94 random steps of this kind, a second search with two to four times the tries found a path more than 0.1 eV lower, or one with no barrier, in 6, where barriers averaged 1.0 eV. Six slower ones hadn't ended, and neither search can find a mechanism that wasn't among its routes.", "On our structures, mostly of non-metals, VASP's single points repeated 133 of r²SCAN+rVV10's barriers to 0.008 eV on average (1% of their mean size), and 159 reaction energies to 0.012 eV (1%). A finer k-mesh moved such values by under 0.01 eV on average (under 1%), and by 0.17 eV at most.", "Energies are electronic ones, extrapolated to no smearing, with no zero-point, thermal or entropy terms and no spin–orbit coupling. They hold for this slab and coverage, and the slab's size wasn't varied for this case."], "reacting_bonds": {"site_and_mechanism": "the group's β H atom goes to a surface In atom that is bonded to its site", "bonds_to_form": ["H128–In14"], "bonds_to_break": ["C126–H128", "As4–C125"], "bonds_free_to_break_or_stay": ["As4–C126"]}, "outcome": "Two saddles were found on the path.", "values": [{"quantity": "barrier", "definition": "The energy of saddle 1 less that of the surface before the step. It's the path's largest rise from a minimum to a later saddle.", "eV": {"r²SCAN+rVV10": 1.97, "HSE06-D3(BJ)": 2.04, "rev-vdW-DF2": 2.07, "RPBE": 2.12}, "agreement": "The slab's 3 methods with dispersion span 0.10 eV, or 5% of r²SCAN+rVV10's value.", "zero_point_term_to_add_eV": {"r²SCAN+rVV10": -0.24}}, {"quantity": "reverse barrier", "definition": "The energy of saddle 1 less that of intermediate 1. It's the largest such rise on the way back from the path's end. In rev-vdW-DF2 and RPBE, another of the path's saddles or minima gives a larger value, which is the one given.", "eV": {"r²SCAN+rVV10": 0.4, "HSE06-D3(BJ)": 0.42, "rev-vdW-DF2": 0.41, "RPBE": 0.61}, "agreement": "The slab's 3 methods with dispersion span 0.02 eV, or 5% of r²SCAN+rVV10's value.", "zero_point_term_to_add_eV": {"r²SCAN+rVV10": -0.02}}, {"quantity": "reaction energy", "definition": "The energy of the products apart less that of the surface before the step. It's negative where the step releases energy. The surface after was relaxed from this path's end, and may not be in its lowest form.", "eV": {"r²SCAN+rVV10": 1.84, "HSE06-D3(BJ)": 1.94, "rev-vdW-DF2": 1.79, "RPBE": 1.45}, "agreement": "The slab's 3 methods with dispersion agree on the sign, and span 0.15 eV, or 8% of r²SCAN+rVV10's value. RPBE, without dispersion, has the same sign as r²SCAN+rVV10.", "zero_point_term_to_add_eV": {"r²SCAN+rVV10": -0.24}}, {"quantity": "reaction energy to the lowest product found", "definition": "The same equation's energy, to the lowest product of a separate search over sites and conformers, which a learned potential proposed and DFT relaxed. No path to that product was calculated. This case's series take this value. Its route or site, before it relaxed: the group's β H atom goes to the As atom that bore the alkyl. In it As4 is bonded to H128, As6, In13 and In14; H128 is bonded to As4.", "eV": {"r²SCAN+rVV10": 1.49, "HSE06-D3(BJ)": 1.58, "rev-vdW-DF2": 1.35, "RPBE": 1.02}, "agreement": "The slab's 3 methods with dispersion agree on the sign, and span 0.23 eV, or 15% of r²SCAN+rVV10's value. RPBE, without dispersion, has the same sign as r²SCAN+rVV10."}, {"quantity": "reaction energy before anything leaves", "definition": "The energy of the path's end less that of the surface before the step.", "eV": {"r²SCAN+rVV10": 1.7, "HSE06-D3(BJ)": 1.75, "rev-vdW-DF2": 1.66, "RPBE": 1.51}, "agreement": "The slab's 3 methods with dispersion agree on the sign, and span 0.09 eV, or 5% of r²SCAN+rVV10's value. RPBE, without dispersion, has the same sign as r²SCAN+rVV10.", "zero_point_term_to_add_eV": {"r²SCAN+rVV10": -0.21}}, {"quantity": "desorption energy of what leaves", "definition": "The energy of the products apart less that of the path's end. It includes the surface's relaxation afterwards, and no barrier to it was searched for.", "eV": {"r²SCAN+rVV10": 0.14, "HSE06-D3(BJ)": 0.19, "rev-vdW-DF2": 0.13, "RPBE": -0.06}, "agreement": "The slab's 3 methods with dispersion agree on the sign, and span 0.06 eV, or 43% of r²SCAN+rVV10's value. RPBE, without dispersion, has the opposite sign to r²SCAN+rVV10.", "zero_point_term_to_add_eV": {"r²SCAN+rVV10": -0.04}}], "rate_constants": {"about": "log₁₀ of rates in s⁻¹ over one saddle at one site, by harmonic transition-state theory. Each takes its method's energies, and r²SCAN+rVV10's quantum vibrations of the atoms that the zero-point terms cover, with those under 50 cm⁻¹ raised to that. The spread is that of the methods with dispersion. It isn't the whole error, since tunnelling, other paths, anharmonic motion and the other atoms' entropy are left out. None is given where a barrier is too low for the theory, or from a molecule that the method binds by under 3kT. They haven't been checked against measurements, and aren't rates of growth or etching.", "tables": [{"of": "From the surface before the step over saddle 1.", "rates": [{"celsius": 400, "log10_per_second": {"r²SCAN+rVV10": -0.1, "HSE06-D3(BJ)": -0.7, "rev-vdW-DF2": -0.9, "RPBE": -1.2}, "spread_in_decades": 0.8}, {"celsius": 550, "log10_per_second": {"r²SCAN+rVV10": 2.3, "HSE06-D3(BJ)": 1.9, "rev-vdW-DF2": 1.7, "RPBE": 1.4}, "spread_in_decades": 0.6}, {"celsius": 700, "log10_per_second": {"r²SCAN+rVV10": 4.1, "HSE06-D3(BJ)": 3.7, "rev-vdW-DF2": 3.5, "RPBE": 3.3}, "spread_in_decades": 0.6}]}, {"of": "Backwards from intermediate 1 over saddle 1. The molecule can desorb instead, so this doesn't rank gases by how readily they react. In rev-vdW-DF2 and RPBE another saddle or minimum gives a larger rise, so there the step is probably slower.", "rates": [{"celsius": 400, "log10_per_second": {"r²SCAN+rVV10": 9.5, "HSE06-D3(BJ)": 9.3, "rev-vdW-DF2": null, "RPBE": null}}, {"celsius": 550, "log10_per_second": {"r²SCAN+rVV10": 10.0, "HSE06-D3(BJ)": 9.9, "rev-vdW-DF2": null, "RPBE": null}}, {"celsius": 700, "log10_per_second": {"r²SCAN+rVV10": 10.3, "HSE06-D3(BJ)": 10.3, "rev-vdW-DF2": null, "RPBE": null}}]}]}, "states": {"about": "All of these are r²SCAN+rVV10's, unless a key names another method. An atom's number is its place in the cell, and a bonded neighbour is any atom within about 1.3 times the sum of the covalent radii, which at a saddle can be a mere contact. Energies count from the surface before the step, with any arriving gas far away. An imaginary wavenumber is from DFT's curvature along a direction that the optimiser's model gave, so its size is a lower limit. Stiff vibrations are the harmonic ones above 1300 cm⁻¹, of the atoms around the reacting bonds alone. Bader's charges are left out where their basins were doubtful, and on a slab with covalent bonds between like atoms, where their signs can mislead. Löwdin's are on another scale, and are too positive by the electrons that their orbitals miss, as their mean shows. Atoms' moments are Hirshfeld's. A slab's gap and edges are those of the whole thin slab at its k-points, surface states and underside included, so they aren't the material's own. Those points omit Γ, so they can overstate even the slab's gap, and serve only to compare states. Where a molecule has no bound empty level, its LUMO is a state of its box. The dipole is the whole cell's, and is positive where its positive end is on top.", "in_order": [{"state": "the surface before the step", "is": "a minimum", "energy_eV": 0.0, "lengths_Å": {"H128–In14": 3.53, "C126–H128": 1.09, "As4–C125": 1.98, "As4–C126": 2.94}, "bonded_neighbours_Å": {"As4": "C125 1.98, As6 2.47, In13 2.72, In14 2.74", "In14": "As31 2.68, As27 2.74, As4 2.74", "C125": "H130 1.09, H131 1.09, C126 1.52, As4 1.98", "C126": "H129 1.09, H128 1.09, H127 1.09, C125 1.52", "H128": "C126 1.09"}, "loewdin_charges_e": {"As4": 0.23, "In14": 0.17, "C125": -0.4, "C126": -0.44, "H128": 0.19, "mean of all atoms": 0.03}, "moments_muB": {"cell": 1.0, "In14": 0.44}, "gap_eV": {"r²SCAN+rVV10": 0.6, "HSE06-D3(BJ)": 0.83}, "band_edges_from_the_vacuum_eV": {"r²SCAN+rVV10": {"highest_filled": -4.66, "lowest_empty": -4.06}, "HSE06-D3(BJ)": {"highest_filled": -4.74, "lowest_empty": -3.91}}, "dipole_e_Å": -0.22}, {"state": "the path's start", "is": "a minimum", "energy_eV": 0.0, "lengths_Å": {"H128–In14": 3.52, "C126–H128": 1.09, "As4–C125": 1.98, "As4–C126": 2.94}}, {"state": "saddle 1", "is": "a saddle", "energy_eV": 1.97, "lengths_Å": {"H128–In14": 1.79, "C126–H128": 1.96, "As4–C125": 2.03, "As4–C126": 2.94}, "angles_deg": {"C126–H128–In14": 127}, "imaginary_wavenumber_per_cm": 815, "stiff_vibrations_per_cm": [1437, 1454, 1464, 3020, 3088, 3132, 3231], "bonded_neighbours_Å": {"As4": "C125 2.03, As6 2.47, In13 2.68, In14 2.69", "In14": "H128 1.79, As31 2.63, As27 2.69, As4 2.69", "C125": "H131 1.09, H130 1.09, C126 1.47, As4 2.03", "C126": "H127 1.08, H129 1.08, C125 1.47", "H128": "In14 1.79"}, "loewdin_charges_e": {"As4": 0.18, "In14": 0.26, "C125": -0.4, "C126": -0.29, "H128": -0.07, "mean of all atoms": 0.03}, "moments_muB": {"cell": 1.0, "C126": 0.52, "In14": 0.12}, "gap_eV": {"r²SCAN+rVV10": 0.81, "HSE06-D3(BJ)": 1.17}, "dipole_e_Å": -0.3}, {"state": "intermediate 1", "is": "a minimum", "energy_eV": 1.57, "lengths_Å": {"H128–In14": 1.73, "C126–H128": 3.7, "As4–C125": 2.06, "As4–C126": 2.9}, "stiff_vibrations_per_cm": [1447, 1480, 1753, 3047, 3113, 3148, 3251], "bonded_neighbours_Å": {"As4": "C125 2.06, As6 2.48, In14 2.70, In13 2.71", "In14": "H128 1.73, As31 2.64, As4 2.70, As27 2.70", "C125": "H130 1.09, H131 1.09, C126 1.45, As4 2.06", "C126": "H129 1.08, H127 1.08, C125 1.45", "H128": "In14 1.73"}, "loewdin_charges_e": {"As4": 0.19, "In14": 0.28, "C125": -0.38, "C126": -0.28, "H128": -0.12, "mean of all atoms": 0.03}, "moments_muB": {"cell": 1.0, "C126": 0.63, "As4": 0.13}, "gap_eV": {"r²SCAN+rVV10": 1.11, "HSE06-D3(BJ)": 1.48}, "dipole_e_Å": -0.34}, {"state": "saddle 2", "is": "a saddle", "energy_eV": 1.73, "lengths_Å": {"H128–In14": 1.73, "C126–H128": 3.93, "As4–C125": 2.61, "As4–C126": 3.23}, "angles_deg": {"C126–H128–In14": 90}, "imaginary_wavenumber_per_cm": 109, "stiff_vibrations_per_cm": [1306, 1466, 1570, 1751, 3123, 3141, 3201, 3236], "bonded_neighbours_Å": {"As4": "As6 2.46, In14 2.69, In13 2.70", "In14": "H128 1.73, As31 2.65, As4 2.69, As27 2.70", "C125": "H130 1.08, H131 1.08, C126 1.35", "C126": "H129 1.08, H127 1.08, C125 1.35", "H128": "In14 1.73"}, "loewdin_charges_e": {"As4": 0.04, "In14": 0.29, "C125": -0.29, "C126": -0.26, "H128": -0.12, "mean of all atoms": 0.03}, "moments_muB": {"cell": 1.0, "As4": 0.44, "C126": 0.3}, "gap_eV": {"r²SCAN+rVV10": 0.89, "HSE06-D3(BJ)": 1.24}, "dipole_e_Å": -0.3}, {"state": "the path's end", "is": "a minimum", "energy_eV": 1.7, "lengths_Å": {"H128–In14": 1.73, "C126–H128": 4.32, "As4–C125": 3.25, "As4–C126": 3.6}, "stiff_vibrations_per_cm": [1381, 1473, 1663, 1757, 3121, 3136, 3195, 3224], "bonded_neighbours_Å": {"As4": "As6 2.43, In14 2.68, In13 2.69", "In14": "H128 1.73, As31 2.65, As4 2.68, As27 2.70", "C125": "H130 1.08, H131 1.08, C126 1.33", "C126": "H127 1.08, H129 1.08, C125 1.33", "H128": "In14 1.73"}, "loewdin_charges_e": {"As4": 0.01, "In14": 0.3, "C125": -0.28, "C126": -0.27, "H128": -0.11, "mean of all atoms": 0.03}, "moments_muB": {"cell": 1.0, "As4": 0.56}, "gap_eV": {"r²SCAN+rVV10": 0.66, "HSE06-D3(BJ)": 1.05}, "dipole_e_Å": -0.43}, {"state": "the surface after the step", "is": "a minimum", "lengths_Å": {"H128–In14": 1.73}, "stiff_vibrations_per_cm": [1764], "bonded_neighbours_Å": {"As4": "As6 2.42, In14 2.68, In13 2.69", "In14": "H128 1.73, As31 2.65, As4 2.68, As27 2.70", "H128": "In14 1.73"}, "loewdin_charges_e": {"As4": -0.01, "In14": 0.31, "H128": -0.11, "mean of all atoms": 0.03}, "moments_muB": {"cell": 1.0, "As4": 0.59}, "gap_eV": {"r²SCAN+rVV10": 0.52, "HSE06-D3(BJ)": 0.91}, "band_edges_from_the_vacuum_eV": {"r²SCAN+rVV10": {"highest_filled": -5.22, "lowest_empty": -4.69}, "HSE06-D3(BJ)": {"highest_filled": -5.4, "lowest_empty": -4.5}}, "dipole_e_Å": -0.58}, {"state": "the leaving gas", "is": "a molecule of C₂H₄", "stiff_vibrations_per_cm": [1384, 1472, 1683, 3119, 3137, 3196, 3226], "bonded_neighbours_Å": {"C125": "H131 1.08, H130 1.08, C126 1.32", "C126": "H129 1.08, H127 1.08, C125 1.32"}, "loewdin_charges_e": {"C125": -0.29, "C126": -0.29, "mean of all atoms": 0.04}, "homo_lumo_gap_eV": {"r²SCAN+rVV10": 6.24, "HSE06-D3(BJ)": 7.1}}]}, "structures": {"about": "Positions in Å of the reacting groups and the atoms that hold them, with the vacuum along +z. The slab is periodic in its plane, so two bonded atoms may be printed a cell apart. The minima and saddles are r²SCAN+rVV10's.", "the path's start": "As4 8.63 7.51 15.86; As6 8.63 9.95 16.22; In13 6.40 6.68 14.55; In14 10.95 6.59 14.71; As27 10.89 4.28 13.24; As31 10.95 8.54 12.87; C125 8.49 6.90 17.75; C126 9.70 7.26 18.60; H127 9.56 6.91 19.62; H128 10.61 6.81 18.20; H129 9.85 8.34 18.63; H130 7.57 7.34 18.14; H131 8.35 5.82 17.68", "saddle 1": "As4 8.61 7.44 15.76; As6 8.62 9.86 16.21; In13 6.32 6.65 14.60; In14 10.88 6.61 14.59; As27 10.89 4.30 13.21; As31 10.99 8.57 12.83; C125 9.10 6.76 17.61; C126 10.53 6.91 17.91; H127 11.09 6.08 18.31; H128 11.54 6.65 16.25; H129 10.93 7.90 18.08; H130 8.46 7.34 18.28; H131 8.77 5.72 17.62", "saddle 2": "As4 8.64 7.43 15.80; As6 8.65 9.85 16.20; In13 6.39 6.66 14.54; In14 10.92 6.62 14.64; As27 10.87 4.32 13.23; As31 10.96 8.55 12.83; C125 8.64 6.68 18.30; C126 9.85 7.05 18.78; H127 10.71 6.40 18.71; H128 12.28 6.59 15.72; H129 10.01 8.04 19.18; H130 7.76 7.29 18.47; H131 8.46 5.65 17.99", "the path's end": "As4 8.65 7.44 15.76; As6 8.65 9.83 16.20; In13 6.38 6.65 14.55; In14 10.94 6.61 14.64; As27 10.87 4.32 13.23; As31 10.96 8.55 12.83; C125 8.44 6.26 18.79; C126 9.67 6.64 19.13; H127 10.52 5.98 19.05; H128 12.30 6.59 15.71; H129 9.87 7.65 19.48; H130 7.59 6.92 18.87; H131 8.24 5.25 18.44"}, "run_times": ["relaxations with the learned potential PET-MAD and D3(BJ) (131 atoms): 68 s on 8 vCPUs (Intel Xeon).", "search for the step's paths with the learned potential PET-MAD and D3(BJ), 2 runs (131 atoms): 2,692 to 4,248 s each on 16 vCPUs (AMD EPYC).", "r²SCAN+rVV10 relaxation in our DFT code, with the learned potential PET-MAD choosing the steps, 2 runs (125 to 131 atoms): 594 to 1,442 s each on 16 vCPUs (AMD EPYC, Intel Xeon).", "r²SCAN+rVV10 single point in our DFT code, with a search for lower electronic states, 9 runs (125 to 131 atoms): 626 to 1,454 s each on 16 vCPUs (Intel Xeon, Intel Xeon 6975P-C, Intel Xeon Platinum 8488C).", "a run of our DFT code that needed more memory, 4 runs (125 to 131 atoms): 797 to 4,860 s each on 16 vCPUs (AMD EPYC, Intel Xeon).", "r²SCAN+rVV10 search for saddles and their ends in our DFT code, with the learned potential PET-MAD choosing the steps, 2 runs (131 atoms): 11,969 to 40,860 s each on 32 vCPUs (AMD EPYC, Intel Xeon).", "search for the lowest product with the learned potential PET-MAD and D3(BJ) (131 atoms): 280 s on 16 vCPUs (AMD EPYC).", "r²SCAN+rVV10 relaxation in our DFT code, with the learned potential PET-MAD choosing the steps, 2 runs (125 atoms): 492 to 742 s each on 32 vCPUs (AMD EPYC, Intel Xeon).", "r²SCAN+rVV10 relaxation of a molecule in our DFT code, with the learned potential PET-MAD choosing the steps, 2 runs (6 atoms): 15 to 32 s each on 8 vCPUs (AMD EPYC, Intel Xeon).", "r²SCAN+rVV10 single point of a molecule in our DFT code, with a search for lower electronic states, 2 runs (6 atoms): 24 to 44 s each on 8 vCPUs (AMD EPYC, Intel Xeon).", "rev-vdW-DF2 single point of a molecule in our DFT code, with a search for lower electronic states, 2 runs (6 atoms): 12 to 20 s each on 8 vCPUs (AMD EPYC).", "RPBE single point of a molecule in our DFT code, with a search for lower electronic states, 2 runs (6 atoms): 8 to 11 s each on 8 vCPUs (AMD EPYC).", "HSE06-D3(BJ) single point of a molecule in our DFT code, with a search for lower electronic states, 2 runs (6 atoms): 14 to 20 s each on 8 vCPUs (AMD EPYC).", "rev-vdW-DF2 single point in our DFT code, with a search for lower electronic states, 4 runs (125 to 131 atoms): 443 to 999 s each on 16 vCPUs (Intel Xeon).", "RPBE single point in our DFT code, with a search for lower electronic states, 4 runs (125 to 131 atoms): 342 to 542 s each on 16 vCPUs (Intel Xeon).", "HSE06-D3(BJ) single point in our DFT code, with a search for lower electronic states, 4 runs (125 to 131 atoms): 42 to 49 s each on one H100.", "r²SCAN+rVV10 force constants by finite differences in our DFT code, 8 runs (125 to 131 atoms): 4,764 to 17,190 s each on 16 vCPUs (AMD EPYC, Intel Xeon).", "r²SCAN+rVV10 force constants by finite differences in our DFT code, 2 runs (6 atoms): 95 to 111 s each on 8 vCPUs (AMD EPYC, AMD EPYC 9755).", "rev-vdW-DF2 single points on 4 structures in our DFT code, with a search for lower electronic states (131 atoms): 2,123 s on 16 vCPUs (Intel Xeon).", "RPBE single points on 4 structures in our DFT code, with a search for lower electronic states (131 atoms): 1,686 s on 16 vCPUs (Intel Xeon 6975P-C).", "HSE06-D3(BJ) single points on 4 structures in our DFT code, with a search for lower electronic states (131 atoms): 175 s on one H100."]}